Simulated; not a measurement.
{"fragment": "CCHCC", "formula": "C4H", "face": "Ru(0001)", "about": "Part of a network of reactions for the thermal atomic layer deposition of Ru on itself. The slab was cut from the crystal at rev-vdW-DF2's lattice (a = 2.711, c = 4.276 Å), and is 6.4 Å thick, with its lowest 50% of atoms held. In rev-vdW-DF2's tests of this slab with Cl, CO and an adatom, a finer k-mesh than the energies' moved an energy of adsorption by up to 0.01 eV (0.5%), a wider cell (where the site was the same) by 0.01 eV (0.6%), and more held layers by 0.07 eV (3.3%), where the percentages are of those energies' mean size.", "method": "Plane-wave PAW DFT. rev-vdW-DF2 made the structures and vibrations, from starts that learned potentials proposed, and r²SCAN+rVV10, optB88-vdW and RPBE are single points on those structures. optB88-vdW is close kin to rev-vdW-DF2, so their agreement shows little, and RPBE has no dispersion, so it binds large fragments too weakly. A star marks what is adsorbed. Each fragment is alone in its cell on a clean face, where a film that grows is crowded and rough. Energies are electronic, with no zero-point energy unless they say so. The slab is Ru64, with its lowest 32 atoms held, in a cell of 1.02 nm² by 22.5 Å, with a dipole correction. Its k-mesh is 2×2 shifted for structures and 3×3 shifted for energies, which are extrapolated from a Gaussian smearing of 0.2 eV. Each energy had a search for lower electronic states. rev-vdW-DF2's also tested for a magnet, and the other methods have spin only where it found one. Free molecules and solids were relaxed in rev-vdW-DF2 too, in cells and meshes of their own, and each method has one cutoff for them and the slab. Atoms count as bonded within 1.22 times the sum of their covalent radii plus 0.1 Å, and hollows of different stacking aren't told apart. Wavenumbers are with the slab held still, so by the reduced mass the stretch of a bond to one of its atoms is too low, by up to about half where that atom is much the lighter.", "search": "The learned potential PET-MAD relaxed 56 starts, which were made by docking it at random sites. It then tried 32 changes to the lowest. Another learned potential relaxed 96 more starts. DFT relaxed 5 of the proposed structures.", "known_errors": ["Against 9 binding energies of H, O and small molecules on Ru, Rh and Ir, derived from measurements, the mean absolute error was 0.33 eV (29% of the mean size) in rev-vdW-DF2, 0.49 (43%) in r²SCAN+rVV10, 0.33 (29%) in optB88-vdW and 0.29 (25%) in RPBE. In rev-vdW-DF2, all of them were too strong. RPBE's error is mostly that of NH₃ and two alkanes, which it binds too weakly or not at all. In rev-vdW-DF2, 7 differences between them of over 0.2 eV (0.61 on average) were 25% off, and 100% had the right sign. So rev-vdW-DF2 missed our pass mark (0.2 eV and 25%, with differences under 50% off and 85% right in sign). Trends between faces are barely tested. No measured case had a halogen, a precursor or a large ligand, or was on Mo or a compound.", "A random 75 early fragments were searched again, about three times as hard and from another seed. In rev-vdW-DF2 that found a state over 0.1 eV lower (3% of a mean formation energy) in 6 of them, by at most 0.8 eV. The larger ones among them had had about 50 to 65 starts on PET-MAD, where later ones have 112."], "formation_energy_eV": {"reaction": "4 CH4(g) → CCHCC* + 7.5 H2(g)", "rev-vdW-DF2": 4.79, "r²SCAN+rVV10": 5.26, "optB88-vdW": 4.96, "RPBE": 6.14, "range": "1.35 eV, 26% of their mean size (0.47 eV without RPBE)", "signs": "agree"}, "in_rev-vdW-DF2": {"bonded": "C to 3 Ru (×2); C to 2 Ru; C to 1 Ru", "bonds_to_the_slab_Å": {"C1–Ru(s)": [1.96, 2.19, 2.22], "C2–Ru(s)": [2.15, 2.4], "C3–Ru(s)": [2.3], "C5–Ru(s)": [1.95, 2.11, 2.12]}, "own_bonds_Å": {"C1–C2": 1.33, "C2–C3": 1.45, "C3–H4": 1.09, "C3–C5": 1.41}, "bader_charge_e": -1.07, "bader_charges_e": {"C1": -0.37, "C2": -0.29, "C3": -0.02, "H4": 0.09, "C5": -0.47}, "work_function_eV": {"clean": 5.3, "with_it": 5.05}, "d_band_centre_of_the_bonded_atoms_when_clean_eV": -1.46, "largest_move_of_a_slab_atom_Å": 0.12, "wavenumbers_cm-1": "210 267 283 290 340 393 465 488 556 723 924 1149 1290 1579 3081", "poses_and_their_eV_above_it_on_the_structures_mesh": [["C to 3 Ru (×2); C to 2 Ru; C to 1 Ru", 0.0], ["C to 3 Ru (×2); C to 2 Ru; C to 1 Ru", 0.06], ["C to 2 Ru (×2); C to 1 Ru; C to 3 Ru", 0.14]], "structure_Å": "C1 0.00 0.00 1.45; C2 0.15 -1.26 1.84; C3 -0.40 -2.56 2.16; H4 -0.09 -3.19 3.00; C5 -1.54 -2.67 1.33; Ru(s) -1.45 -0.97 0.08; Ru(s) 1.37 -1.03 0.08; Ru(s) -0.06 1.40 0.08; Ru(s) -0.01 -3.39 0.05; Ru(s) -2.84 -3.40 0.08"}, "run_times": ["a search for a fragment's poses with the learned potential PET-MAD (69 atoms): 148 s on 16 vCPUs (AMD EPYC).", "relaxations with a learned potential, and not DFT (69 atoms): 10 s on one shared H100.", "rev-vdW-DF2 relaxation of a slab, 6 runs (64 to 69 atoms): 29 to 104 s each on 16 vCPUs (AMD EPYC).", "rev-vdW-DF2 single point on a slab, with a search for lower electronic states, 3 runs (64 to 69 atoms): 16 to 310 s each on 16 vCPUs (AMD EPYC).", "r²SCAN+rVV10 single point on a slab, with a search for lower electronic states, 2 runs (64 to 69 atoms): 115 to 130 s each on 16 vCPUs (AMD EPYC).", "optB88-vdW single point on a slab, with a search for lower electronic states, 2 runs (64 to 69 atoms): 32 to 40 s each on 16 vCPUs (AMD EPYC).", "RPBE single point on a slab, with a search for lower electronic states, 2 runs (64 to 69 atoms): 24 to 34 s each on 16 vCPUs (AMD EPYC).", "rev-vdW-DF2 force constants of an adsorbate by finite differences in the DFT code (69 atoms): 330 s on 16 vCPUs (AMD EPYC)."]}